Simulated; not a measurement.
{"formula": "La2InSn9", "space_group": "P4/mmm", "property": "electric field gradients and quadrupole couplings", "method": {"name": "r²SCAN", "program": "dft", "known_error": "In our tests on 74 crystals, 83 quadrupole couplings of various elements lay typically 10% from the measured ones, and within 25% four times in five, though small ones can be far off."}, "notes": ["The gradients are for atoms at rest. Vzz is the tensor's principal value of largest size. A coupling is the size of eQVzz/h, for the isotope's tabulated quadrupole moment Q (Stone, IAEA, INDC(NDS)-0833, 2021). A site's number counts its element's sites in the structure's order.", "Spin–orbit coupling is left out, which can move the gradients at and beside In and Sn. In our tests it moved some heavy elements' by next to nothing, and Bi's in Bi₂Se₃ by over half.", "The remaining notes are on the crystal's structure and ground state.", "r²SCAN puts grey tin, the reference for Sn, about 0.1 eV per atom too far below white tin, the metal (against the real difference in Mehl et al., arXiv:2010.07168). So a metal's formation energy can be about 0.1 eV too high for each Sn atom, as our fit to measured intermetallics also finds, with a wide scatter. That changes its energy above the hull only where elemental Sn is a competing phase."], "caution": "Some of these results are doubtful; see the notes after them.", "structure": {"cell": {"a": 4.763, "c": 14.566}, "sites": [["La", "2g", 0, 0, 0.3387], ["In", "1a", 0, 0, 0], ["Sn", "1c", 0.5, 0.5, 0], ["Sn", "2e", 0, 0.5, 0.5], ["Sn", "2h", 0.5, 0.5, 0.3302], ["Sn", "4i", 0, 0.5, 0.1622]], "relaxed_in": "r²SCAN", "starting_structure": "a calculated one from the Alexandria database"}, "values": {"sites": {"La": {"Vzz_1e21_V_per_m2": 0.35, "asymmetry": 0.0, "isotope": "139La", "quadrupole_coupling_size_MHz": 1.72, "highest_NQR_line_MHz": 0.369}, "In": {"Vzz_1e21_V_per_m2": 1.6, "asymmetry": 0.0, "Vzz_axis": "along c", "isotope": "115In", "quadrupole_coupling_size_MHz": 29.9, "highest_NQR_line_MHz": 4.99}, "Sn1": {"Vzz_1e21_V_per_m2": -1.43, "asymmetry": 0.0}, "Sn2": {"Vzz_1e21_V_per_m2": 18.4, "asymmetry": 0.03}, "Sn3": {"Vzz_1e21_V_per_m2": 20.4, "asymmetry": 0.0}, "Sn4": {"Vzz_1e21_V_per_m2": 8.88, "asymmetry": 0.02}}}, "ground_state": {"method": "r²SCAN", "program": "dft", "energy_above_hull_meV_per_atom": 92, "magnetic_order": "none"}, "notes_on_the_results": {"notes": ["At In, a coarser mesh of k-points changes the gradient by 10%.", "By Löwdin's projections, In's p orbital along the axis of Vzz holds 0.50 electrons, and the two across it 0.53 each on average. These counts move charge from anions to cations, so they compare only between sites with like neighbours, and to about 0.03 electron. In our tests an imbalance of under 0.2 electron followed the gradient poorly.", "At La, Sn1, Sn2, Sn3 and Sn4, a coarser mesh of k-points may change the gradient by up to a quarter, or by 0.04 × 10²¹ V/m² where it is small."]}, "run_times": {"this_property": ["r²SCAN single point with electric field gradients (12 atoms, 588 k-points): 46 s on 16 vCPUs (Intel Xeon).", "r²SCAN single point with electric field gradients (12 atoms, 288 k-points): 23 s on 4 vCPUs (AMD EPYC).", "r²SCAN single point (12 atoms, 288 k-points): 70 s on 4 vCPUs (Intel Xeon).", "Together these used 18 vCPU-minutes."]}}